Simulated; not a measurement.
{"formula": "YCo2Zn9", "space_group": "I4_1/amd", "property": "plasma frequency and Fermi velocity", "method": {"name": "r²SCAN", "program": "The DFT code and BoltzTraP2 26.3.1", "known_error": "In our tests on 28 metals, its plasma frequencies missed the measured ones by 13% in the median and were mostly too high, most of all in the magnets Fe and FeSn, at 1.7 and 2.6 times the measured."}, "notes": ["BoltzTraP2 interpolated the bands from 5245 irreducible k-points. The sums over the Fermi surface are at 300 K, without spin–orbit coupling. The plasma frequency is Drude's, unscreened. All electrons are taken to have one mean free path λ, which isn't calculated. Correlations that make electrons heavier are left out.", "These are the figures of the magnetic order that is given, and can change much with that order.", "The remaining notes are on the crystal's structure and ground state.", "r²SCAN puts the magnetic metals Cr, Fe and Co too low in energy beside many of their compounds, so one that has been made can seem unstable, most of all where that element is among its competing phases.", "r²SCAN can give a metal moments that are too large, or that the real one lacks, and can choose the wrong order."], "values": {"plasma_frequency_eV": 2.73, "rms_fermi_velocity_1e5_m_per_s": 3.43, "resistivity_times_mean_free_path_1e-16_ohm_m2": 25.1, "lowest_plasma_frequency_eV": 2.7, "highest_plasma_frequency_eV": 2.79, "resistivity_times_mean_free_path_along_best_axis_1e-16_ohm_m2": 24.8, "resistivity_times_mean_free_path_along_worst_axis_1e-16_ohm_m2": 25.7}, "structure": {"origin_choice": 2, "cell": {"a": 10.292, "c": 6.663}, "sites": [["Y", "4a", 0, 0.75, 0.125], ["Co", "8d", 0, 0, 0.5], ["Zn", "4b", 0, 0.25, 0.375], ["Zn", "32i", 0.1217, 0.0447, 0.1856]], "relaxed_in": "r²SCAN", "starting_structure": "a calculated one from the Alexandria database"}, "ground_state": {"method": "r²SCAN", "program": "dft", "energy_above_hull_meV_per_atom": 54, "magnetic_order": "antiferromagnetic"}, "notes_on_the_results": {"notes": ["The plasma frequency is 2.70 eV in the ab plane and 2.79 along c, with a root mean square of 2.73. On their own k-mesh, these sums have 0.36 states per eV and atom at the Fermi level.", "The resistivity times λ is 24.8 × 10⁻¹⁶ Ω m² in the ab plane and 25.7 along c, with a harmonic mean of 25.1."]}, "run_times": {"this_property": ["r²SCAN single point with band energies, 24 runs (24 atoms, 256 k-points, spin-polarised): from 54 s (bands at 115 k-points) to 7.6 min (bands at 320 k-points) on 16 vCPUs, summing to 85 min.", "BoltzTraP2, band interpolation and Boltzmann transport, 5 runs (24 atoms, 18 bands): from 3 s (51 irreducible k-points) to 27 s (1,879 irreducible k-points) on 4 vCPUs (AMD EPYC), summing to 47 s.", "BoltzTraP2, band interpolation and Boltzmann transport (24 atoms, 18 bands, 5,245 irreducible k-points): 1.8 min on 32 vCPUs (Intel Xeon).", "Together these used 24 vCPU-hours."]}}